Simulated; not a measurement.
{"formula": "BiScO4", "space_group": "Cmmm", "property": "point defect", "of": {"defect": "Sc on Bi's site"}, "method": {"name": "HSE06 supercell at one k-point, with the atoms held where r²SCAN left them after a search in PBEsol, and corrected for its size", "program": "VASP 6.6.1, with our DFT code for the band gap and the permittivities, and pydefect 0.10.1 for the correction", "known_error": "This sort of defect wasn't checked systematically, but donors' levels deeper than 0.1 eV were 0.3 eV from measured ones on average, and anion vacancies' 0.5 eV."}, "notes": ["Charges from +2 to −2 were calculated, in a supercell of 72 atoms whose images lie 9.7 Å apart. There, at one mean-value k-point, away from Γ, VASP relaxed 16 defect structures with PBEsol, and then, with r²SCAN, the best at each charge that the defect held. A relaxation stops, often at its first step in the second functional, once it is predicted to gain under 4 meV more in the first or 8 meV in the second, and that gain is counted. One that runs out of steps may have up to 50 meV left. The size correction (after Kumagai and Oba) uses a static permittivity of 16.5 to 17.6 by axis.", "Each charge's spin was chosen at a k-point that splits degenerate levels, and in PBEsol unless another came close there, so a higher one may be the true one. Only the nearest neighbours are listed, so longer bonds may be left out."], "caution": "Some of these results are doubtful; see the notes after them.", "values": {"host_band_gap_eV": 1.75, "stable_charges": null, "transition_levels": [{"charges": "+2/+1", "above_valence_band_eV": null, "below_conduction_band_eV": null}, {"charges": "+1/-1", "above_valence_band_eV": null, "below_conduction_band_eV": null}, {"charges": "-1/-2", "above_valence_band_eV": 1.17, "below_conduction_band_eV": 0.58}]}, "structure": {"cell": {"a": 6.735, "b": 6.992, "c": 3.282}, "sites": [["Bi", "2a", 0, 0, 0], ["Sc", "2c", 0.5, 0, 0.5], ["O", "4g", 0.3059, 0, 0], ["O", "4j", 0, 0.1952, 0.5]], "relaxed_in": "r²SCAN", "starting_structure": "a calculated one from the Alexandria database"}, "ground_state": {"method": "r²SCAN", "program": "our DFT code", "energy_above_hull_meV_per_atom": 22, "magnetic_order": "none"}, "notes_on_the_results": {"notes": ["VASP then ran HSE06 on six of the defect's structures and on the perfect cell, with the atoms held. Those are the states that were stable in r²SCAN or might become so, with any other spin that lay lowest in PBEsol but that neither of the two could hold, and the hybrid hasn't tested any other charge. The valence-band top is the perfect cell's highest level, moved by r²SCAN's step from its k-point to the true top, and the gap of 1.7 eV is HSE06's by our DFT code. These values leave out spin–orbit coupling, which widens the ground state's gap by 0.04 eV.", "The study in r²SCAN has these doubts. The closed shell at a charge of 0 came out unstable beside a stable open one, from whose structure it wasn't started. So a lower form or spin of it may have been missed, and its energy and levels aren't settled. That charge may be the lowest in mid-gap, so the energy there isn't settled. The hybrid ran only on its structures, so a level beside a charge of 0 isn't settled here either.", "A carrier that is widely spread in r²SCAN isn't shown to be localised in the hybrid. In so small a cell its exchange with itself and the size correction then make its level too deep, so that isn't settled.", "As the Fermi level rises through the gap, the defect's charge seems to go from +2 to +1, then −1, then −2. (+2/+1) isn't settled, and came out 0.28 eV above the valence-band top and 1.46 eV below the conduction-band bottom. (+1/−1) isn't settled, and came out 0.41 eV above the valence-band top and 1.34 eV below the conduction-band bottom. It takes more than one electron at once, but there the charge 0 lies 0.07 eV higher, so near that a negative U isn't shown. (−1/−2) lies 1.17 eV above the valence-band top and 0.58 eV below the conduction-band bottom.", "Counting from the valence-band top, the study from r²SCAN's energies, in the same gap, has (+2/−1) at 0.22 eV; (−1/−2) at 1.12 eV. Not all of that study's levels are settled.", "At a charge of −2, it has 6 O at 2.08 to 2.16 Å, where Bi had 6 O at 2.06 to 2.13 Å. At a charge of −1, with one unpaired electron and 77% of the atoms' spin on one O, it has 6 O at 2.01 to 2.16 Å, where Bi had 6 O at 2.06 to 2.13 Å. At a charge of +1, with one unpaired electron and 74% of the atoms' spin on two O, it has 5 O at 1.92 to 2.13 Å, where Bi had 6 O at 2.06 to 2.13 Å (of which 1 O is now 2.76 Å away), and two O have formed a bond of 1.48 Å. At a charge of +2, with two unpaired electrons and 56% of the atoms' spin on three O, it has 5 O at 1.93 to 2.13 Å, where Bi had 6 O at 2.06 to 2.13 Å (of which 1 O is now 2.76 Å away), and two O have formed a bond of 1.37 Å.", "At a charge of +1, HSE06 leaves a force of 3.5 eV/Å, net of any in the perfect cell, on an atom, so that state might gain up to some tenths of an eV by relaxing.", "Where Sc has a partly filled d or f shell, its levels are less sure, since its structures and spins come from semilocal functionals, and a hybrid too can misplace such a shell. That near the valence-band top, and at so high a charge, (+2/+1) may not lie in the gap at all, given the error of the correction for the cell's size.", "The remaining notes are on the crystal's structure and ground state.", "At its size, the gap in r²SCAN is typically 20 to 40% too narrow, by our tests, and can be under half the real one."]}, "run_times": {"this_property": ["Our DFT code, r²SCAN single point (6 atoms, 128 k-points): 5 s on 4 vCPUs (AMD EPYC).", "Our DFT code, HSE06 single point with band energies (6 atoms, 216 k-points, bands at 1 k-point): 31 s on 16 vCPUs (AMD EPYC).", "Our DFT code, r²SCAN single point with band energies (6 atoms, 216 k-points, bands at 4 k-points): 6 s on 4 vCPUs (AMD EPYC).", "Our DFT code, r²SCAN DFPT Γ-point phonons, permittivity and Born charges with their ground state (6 atoms, 512 k-points, further k-points of its own for the field's response): 42 s on 16 vCPUs (AMD EPYC).", "pydefect, finite-size charge corrections, 27 runs: 2 to 6 s each on 4 vCPUs (AMD EPYC), summing to 66 s.", "Its runs, timed or not, include those on the perfect crystal, and the semilocal search for the defect's structures."]}}